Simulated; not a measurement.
{"formula": "Y3CoSi3", "space_group": "C2/m", "property": "plasma frequency and Fermi velocity", "method": {"name": "r²SCAN", "program": "The DFT code and BoltzTraP2 26.3.1", "known_error": "In our tests on 28 metals, its plasma frequencies missed the measured ones by 13% in the median and were mostly too high, most of all in the magnets Fe and FeSn, at 1.7 and 2.6 times the measured."}, "notes": ["BoltzTraP2 interpolated the bands from 5874 irreducible k-points. The sums over the Fermi surface are at 300 K, without spin–orbit coupling. The plasma frequency is Drude's, unscreened. All electrons are taken to have one mean free path λ, which isn't calculated. Correlations that make electrons heavier are left out.", "These are the figures of the magnetic order that is given, and can change much with that order.", "The remaining notes are on the crystal's structure and ground state.", "r²SCAN puts the magnetic metals Cr, Fe and Co too low in energy beside many of their compounds, so one that has been made can seem unstable, most of all where that element is among its competing phases.", "r²SCAN can give a metal moments that are too large, or that the real one lacks, and can choose the wrong order."], "values": {"plasma_frequency_eV": 1.35, "rms_fermi_velocity_1e5_m_per_s": 1.6, "resistivity_times_mean_free_path_1e-16_ohm_m2": 53.4, "lowest_plasma_frequency_eV": 1.01, "highest_plasma_frequency_eV": 1.5, "resistivity_times_mean_free_path_along_best_axis_1e-16_ohm_m2": 45.0, "resistivity_times_mean_free_path_along_worst_axis_1e-16_ohm_m2": 75.9}, "structure": {"cell": {"a": 10.465, "b": 4.187, "c": 13.505, "beta": 110.97}, "sites": [["Y", "4i", 0.028, 0, 0.3814], ["Y", "4i", 0.1023, 0, 0.9206], ["Y", "4i", 0.2478, 0, 0.2273], ["Co", "4i", 0.2526, 0, 0.5872], ["Si", "4i", 0.3558, 0, 0.4556], ["Si", "4i", 0.3893, 0, 0.9235], ["Si", "4i", 0.4448, 0, 0.7587]], "relaxed_in": "r²SCAN", "starting_structure": "a calculated one from the Open Quantum Materials Database"}, "ground_state": {"method": "r²SCAN", "program": "dft", "energy_above_hull_meV_per_atom": 11, "magnetic_order": "antiferromagnetic"}, "notes_on_the_results": {"notes": ["The plasma frequency is 1.50 eV along b, 1.48 at 8° from [101] and 1.01 at 7° from [10−1], with a root mean square of 1.35. On their own k-mesh, these sums have 0.54 states per eV and atom at the Fermi level.", "The resistivity times λ is 45.0 × 10⁻¹⁶ Ω m² along b, 48.2 at 15° from [101] and 75.9 along [10−1], with a harmonic mean of 53.4."]}, "run_times": {"this_property": ["r²SCAN single point with band energies, 33 runs (28 atoms, 168 k-points, spin-polarised): from 74 s (bands at 46 k-points) to 3.2 min (bands at 320 k-points) on 16 vCPUs (AMD EPYC), summing to 78 min.", "BoltzTraP2, band interpolation and Boltzmann transport, 5 runs (28 atoms, 24 bands): from 4 s (46 irreducible k-points) to 24 s (2,082 irreducible k-points) on 4 vCPUs (Intel Xeon), summing to 48 s.", "BoltzTraP2, band interpolation and Boltzmann transport (28 atoms, 24 bands, 5,874 irreducible k-points): 86 s on 32 vCPUs (AMD EPYC).", "Together these used 22 vCPU-hours."]}}